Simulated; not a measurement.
{"formula": "Ca5ZnO6", "space_group": "C2/m", "property": "point defect", "of": {"defect": "Zn on Ca's site", "site": ["Ca", "4g", 0, 0.3361, 0]}, "method": {"name": "r²SCAN supercell at one k-point, searched from several starting structures in PBEsol, relaxed in VASP, given its energies by single points in our DFT code, corrected for its size, and set against HSE06's band edges", "program": "VASP 6.6.1 for the supercells' structures, with our DFT code for their energies, our DFT code for the band edges and the permittivity, and pydefect 0.10.1 for the correction", "known_error": "This sort of defect wasn't checked systematically, but donors' levels deeper than 0.1 eV were 0.4 eV from measured ones on average, and anion vacancies' 0.6 eV, and localised holes were up to 0.8 eV too deep; formation energies were 0.5 eV off for Schottky and Frenkel pairs, nearly all in halides, and a like calculation of neutral oxygen vacancies was 0.8 eV off. All those tests but the oxygen vacancies' had VASP's energies for the supercells, and not our DFT code's. The cells weren't relaxed again in our DFT code, which would usually change the energies only slightly."}, "notes": ["An electron that might trap itself beside it wasn't sought. This Zn has no valence electron left to give once the defect's charge is 0, so at +2 the further holes are on the host's atoms. Only the nearest neighbours are listed, so longer bonds may be left out. HSE06 often makes so wide a gap too narrow, by a few tenths of an eV or, in the widest, by over 2 eV, so levels may lie further from one edge or both than is given, and one just inside the true gap may be missed. The edges' error also passes into the formation energies of charged states, and of those with a shallow or localised carrier.", "The remaining notes are on the crystal's structure and ground state.", "The gap in r²SCAN is typically 20 to 30% too narrow, by our tests."], "caution": "Some of these results are doubtful; see the notes after them.", "values": {"host_band_gap_eV": 5.14, "stable_charges": null, "transition_levels": [{"charges": "+2/+1", "above_valence_band_eV": null, "below_conduction_band_eV": null}, {"charges": "+1/0", "above_valence_band_eV": 0.98, "below_conduction_band_eV": 4.16, "kind": "hole localised at the defect"}], "formation_energy_with_fermi_level_at_valence_band_top_eV": {"+2": null, "+1": -0.69, "0": 0.29}, "formation_energy_with_fermi_level_in_mid_gap_eV": 0.29, "growth_for_these_energies": {"favours_the_defect": "most", "chemical_potentials_from_elements_at_0_K_eV": {"Zn": 0.0, "Ca": -3.17}, "in_equilibrium_with": ["the phases into which the crystal would decompose, in its place", "solid CaO from the Materials Project", "solid ZnO from the Materials Project"]}, "unpaired_electrons": {"+2": null, "+1": 1, "0": 0}}, "structure": {"cell": {"a": 5.769, "b": 10.009, "c": 5.758, "beta": 109.37}, "sites": [["Ca", "2a", 0, 0, 0], ["Ca", "4g", 0, 0.3361, 0], ["Ca", "4h", 0, 0.1672, 0.5], ["Zn", "2d", 0, 0.5, 0.5], ["O", "4i", 0.2589, 0, 0.7417], ["O", "8j", 0.2444, 0.3381, 0.7465]], "relaxed_in": "r²SCAN", "starting_structure": "a calculated one from the Alexandria database"}, "ground_state": {"method": "r²SCAN", "program": "our DFT code", "energy_above_hull_meV_per_atom": 58, "magnetic_order": "none"}, "notes_on_the_results": {"notes": ["Charges from +4 to −2 were calculated, in a supercell of 72 atoms whose images lie 10.0 Å apart. There, at one mean-value k-point, away from Γ, VASP relaxed 27 defect structures with PBEsol, and then, with r²SCAN, the best at each charge that the defect held. A relaxation stops, often at its first step in the second functional, once it is predicted to gain under 4 meV more in the first or 8 meV in the second, and that gain is counted. One that runs out of steps may have up to 50 meV left. The size correction (after Kumagai and Oba) uses a static permittivity of 27 to 72 by axis. Of three sites it is on the one that is lowest at a charge of 0, by 0.04 and 0.08 eV in PBEsol. Its other charges were started only there, and on another site its levels may differ.", "Aligned by the mean electrostatic potential, HSE06's valence-band top lies 0.73 eV below r²SCAN's, and its conduction-band bottom 0.24 eV above r²SCAN's, whose gap is 4.17 eV with the supercell's settings. Unless it is said below, a deep level stays put while those edges move, so its depth changes by that edge's shift.", "The formation energies and levels are from single points in our DFT code with r²SCAN, at the same k-point, on the structures that VASP relaxed: the perfect cell's and the defect's at charges of +2, +1, 0, −1 and −2, and also as the trapped hole distorts it. The elements' energies are our DFT code's too, as the chemical potentials are. The structures, the spins, the orbitals that decide which states count and the relaxation that follows a capture are VASP's. So are r²SCAN's own gap and band edges above, and the energy by which the perfect crystal traps a carrier, which therefore compares only roughly with the energies here.", "The level (+2/+1) isn't settled, since if the localised hole comes out too deep, it comes out too near the valence band. At the level (+1/0) the hole is localised on and around one Zn (one with 4 O neighbours). Its energy is taken from the orbital that it empties, in the distorted cell with that orbital filled, since r²SCAN would spread it out, and moves with the valence-band top from r²SCAN to HSE06. In our tests holes that spread this far over their neighbours came out 0.2 to 0.3 eV too deep in a cell of the usual size.", "At a charge of 0, it has 5 O at 2.04 to 2.41 Å, where Ca had 6 O at 2.34 to 2.43 Å (of which 1 O is now 2.99 Å away), and lies 0.3 Å off the site. At a charge of +2, it has 4 O at 1.94 to 2.06 Å, where Ca had 6 O at 2.34 to 2.43 Å (of which 2 O are now 2.63 to 3.16 Å away), and lies 0.5 Å off the site, and one O atom has moved 1.9 Å off its site, and two O have formed a bond of 1.51 Å. At a charge of −2, it has 6 O at 2.43 to 2.91 Å, where Ca had 6 O at 2.34 to 2.43 Å. At a charge of +1 the defect has the localised hole. 28% of its orbital is on one Zn, with 63% in all on four O nearby. The Zn's 4 bonds to O, of 2.04 to 2.22 Å, change by between −0.13 and +0.08 Å.", "These energies put the crystal 58 meV per atom above its competing phases of other formulas, so it is taken as level with them, which narrows the chemical potentials' range or fixes them.", "The following capture's numbers are only for information, and aren't settled, since the carrier is loosely trapped, and in GaN such a one's emission came out 0.8 eV too low. At a charge of +1 the defect can capture an electron from the conduction-band bottom, which frees 4.16 eV. The atoms then move, by 2.0 amu^½ Å in mass-weighted distance, and give 1.00 eV to phonons, so the emission peaks at 3.16 eV. Of that relaxation, 0.47 eV is the correction for the cell's size, mostly for the ions' polarisation beyond it. The motion and its forces are only those within the cell. By the forces that set off that motion, the phonons' mean energy is 54 meV, and so the Huang–Rhys factor is 18. That makes the band 0.55 eV wide at half its height in the cold, and 0.62 eV at 300 K. The two states' parabolas cross 2.5 eV up, which is the classical barrier to capture without light. Any error in HSE06's gap passes into these energies.", "At a charge of −2, but for the move of the conduction-band bottom to HSE06's, electrons are bound hardly more deeply than in the perfect crystal, if at all, and may lie on the host. So that charge isn't counted. By this method a hole also traps itself in the perfect crystal, by 0.58 eV, so no more than the rest of its depth binds it to the defect. Whether a charge more negative than 0 is stable isn't known, since that turns on an energy that this method can't give.", "These numbers aren't settled, and are only for information. With the Fermi level at the valence-band top, the formation energy came out at 4.95 eV at a charge of −1 and 9.18 eV at −2.", "O₂ is taken as no richer than at 1000 K and 1 bar, and all else is at 0 K. With the Fermi level near enough to the valence-band top its energy is below zero, so it would form until it had pushed the Fermi level back. No growth is in equilibrium with so unstable a crystal. Its own atoms' chemical potentials are on average 0.06 eV higher than those that are used, and one element's may be many times that, which would shift the formation energies, but not the levels.", "With two or more holes, this defect may have a lower structure than the search found, since the atoms around it can then bond or move in more ways than were tried. So the values that this is likeliest to change aren't given, and the others are for the structures that were found."]}, "run_times": {"this_property": ["Our DFT code, r²SCAN single point, 8 runs: from 4 s (12 atoms, 4×4×4 k-mesh) to 96 s (72 atoms, 1 k-point, spin-polarised, charged cell) on 4 vCPUs, summing to 6.7 min.", "Our DFT code, HSE06 single point with band energies (12 atoms, 36 k-points, bands at 4 k-points): 48 s on 16 vCPUs (AMD EPYC).", "Our DFT code, r²SCAN single point with band energies (12 atoms, 5×5×5 k-mesh, bands at 4 k-points): 12 s on 4 vCPUs (AMD EPYC).", "Our DFT code, r²SCAN DFPT Γ-point phonons, permittivity and Born charges with their ground state (12 atoms, 4×4×4 k-mesh, further k-points of its own for the field's response): 31 s on 16 vCPUs (AMD EPYC).", "pydefect, finite-size charge corrections, 37 runs: 2 to 7 s each on 4 vCPUs, summing to 1.8 min.", "Our DFT code, r²SCAN single point with band energies (12 atoms, 5×5×5 k-mesh, bands at 16 k-points): 22 s on 4 vCPUs (Intel Xeon).", "Its runs, timed or not, include those on the perfect crystal, and any on an element, but not those behind its hull of competing phases."]}}